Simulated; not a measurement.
{"material": "A free film of polar orthorhombic (Pca2₁) ZrO2 with (100) faces, 6 layers of cations thick, in a 1×2 cell, at its crystal's own lattice, bare, doped with 1 × (1 Zn for Zr and 1 O vacancy) in the cell", "series": ["A free film of polar orthorhombic (Pca2₁) ZrO2 with (100) faces, 6 layers of cations thick, in a 1×2 cell, at its crystal's own lattice, bare, doped with 1 × (a dopant's neutral group) in the cell. What changes is the dopant.", "A free film of ZrO2, 6 layers of cations thick, with 4 in each, at its crystal's own lattice, doped with 1 × (1 Zn for Zr and 1 O vacancy) in the cell. What changes is the phase and its face.", "A free film of a compound in the phase polar orthorhombic (Pca2₁) with (100) faces, 6 layers of cations thick, in a 1×2 cell, at its crystal's own lattice, bare, doped with 1 × (1 Zn for the host's cation and 1 O vacancy) in the cell. What changes is the compound."], "method": "Plane-wave PAW DFT in VASP 6.6.1, with static nuclei and a 600 eV cutoff, on a neutral periodic film of Zr23ZnO47 with 14 Å of vacuum and a dipole correction. It was cut from the crystal's r²SCAN+rVV10 structure (indexed on a cell of 5.273, 5.062 and 5.085 Å at 90.0°, 90.0° and 90.0°), with a face of 5.062 × 10.169 Å at 90.0°. Energies are on a 2×1 k-mesh that is shifted off Γ. Levels are on a 2×1 one with Γ, which can miss a band's edge, and so are HSE06's energies, as differences from r²SCAN+rVV10's. One-shot HSE06 is HSE06's energy and levels on r²SCAN+rVV10's orbitals, without self-consistency. There is no vibrational energy, substrate or electrode. The cell has 24 cation sites, 4 in each layer, so the dopants aren't dilute. At each depth the learned potential PET-MAD, with an electrostatic term of ours, searched their sites and surroundings, from the undoped film's r²SCAN+rVV10 structure. The dopants stay in the named layers of cations, or for an anion beside them, and anything that only balances their charge may lie about a layer further. The middle is only 2 layers under a face's, so it isn't the bulk. It is both central layers, which dopants may share, so the sign of the vacuum's step there can depend on which the search took. r²SCAN+rVV10 relaxed the lowest few, with every atom free and steps from PET-MAD, and the other functionals' values are single points on the lowest that keeps the phase, or failing that the lowest. For the solution energy the undoped film takes up 1 cation of wurtzite ZnO and gives off 1 cation of monoclinic ZrO2. By our own mark, a doped film keeps its phase if the bonds of the half of its cations that lie furthest from the dopants are, as vectors, within 0.16 Å of the undoped film's on average.", "known_errors": ["r²SCAN+rVV10's segregation energies, against 4 estimated from annealed surfaces (Y in ZrO2 and Al2O3, Ca in MgO and Mg in Al2O3): 143% off on average (our mark is 50%), and 3 are too large in size; 4 of 4 have the right sign. This missed our marks. Their trends across dopants, and the solution energies, are unchecked.", "The crystals' ionisation energies in HSE06, one-shot or self-consistent, against 9 from photoemission on oxides and GaN: 7% off on average (our mark is 10%), and 3 are too large in size; the changes between them are 71% off (mark 50%), and 24 of 27 go the right way. This missed our marks.", "A search with twice the effort, from another seed, found a lower form, by over 0.05 eV a cell, in 3 of 35 of the dopants' depths that keep their phase. The largest gain was 1.05 eV a cell, or 70% of their mean solution energy.", "In PBEsol, Quantum ESPRESSO's energies for each area differ from VASP's by 1.1% on average, in 82 of our bare films.", "On average over the 319 of our bare ZrO2 films that had both, one-shot HSE06 differs from self-consistent HSE06 by 0.2% in the energy for each area, +0.05 eV (+0.6%) in the ionisation energy and +0.12 eV (+2.4%) in the gap.", "A dopant's own empty level may be further off. One-shot gaps are wider than self-consistent ones by 10% in TiO2, 32% in CeO2, and within 5% of them in our other compounds that had both.", "A doped film often has several nearly tied forms, and which is lowest can change the vacuum's step by 1 eV, or as much as its whole size."], "doubts": ["Some of these results are doubtful; see the notes after them."], "thickness_at_the_crystal's_density_nm": 1.58, "segregation_energy_eV_per_Zn": {"about": "The film's energy with the dopants there, over that with them in its middle.", "in the top layer": {"r²SCAN+rVV10": -1.686, "r²SCAN": -1.575, "PBEsol": -1.611, "LDA": -1.857, "one-shot HSE06": -1.606, "methods_agree_on_the_sign": "yes"}, "in the second layer": {"r²SCAN+rVV10": -0.668, "r²SCAN": -0.632, "PBEsol": -0.736, "LDA": -0.876, "one-shot HSE06": -0.758, "methods_agree_on_the_sign": "yes"}}, "about_the_edges": "Against the vacuum beside each face. The film's own edges are its last filled and first empty levels, wherever in the film they lie.", "the_undoped_film's_own_edges_eV": {"r²SCAN+rVV10": {"top": {"ionisation_energy": 7.57, "electron_affinity": 3.57}, "bottom": {"ionisation_energy": 7.57, "electron_affinity": 3.57}, "gap": 4.01}, "one-shot HSE06": {"top": {"ionisation_energy": 8.34, "electron_affinity": 3.12}, "bottom": {"ionisation_energy": 8.34, "electron_affinity": 3.12}, "gap": 5.21}}, "about_the_sites": "Coordinations are Hoppe's effective ones, with their weighted bond lengths, and charges are Bader's. A vacancy's place is the undoped film's O site that is left over when the others are paired with the doped film's anions. Those often move so that two or more sites share the vacancy, and another of them, a few Å away, could then as well have been given.", "with_the_dopants": {"in the top layer": {"search": "PET-MAD relaxed 578 starts, of which 117 left the phase, and r²SCAN+rVV10 relaxed 3. Of PET-MAD's starts, 6 came from the forms that like dopants or hosts take. The others ended +0.00 and +0.01 eV from this one.", "r²SCAN+rVV10_change_in_the_bonds_far_from_them_A": 0.02, "that_change_in_each_layer_from_the_top_A": [0.59, 0.24, 0.08, 0.02, 0.01, 0.01], "solution_energy_eV_per_Zn": {"r²SCAN+rVV10": 0.068, "r²SCAN": 0.094, "PBEsol": -0.065, "LDA": -0.198, "one-shot HSE06": 0.006, "methods_agree_on_the_sign": "no"}, "change_from_the_undoped_film_in_the_top's_vacuum_over_the_bottom's_eV": {"r²SCAN+rVV10": 0.06, "r²SCAN": 0.06, "PBEsol": 0.05, "LDA": 0.05}, "the_film's_own_edges_eV": {"r²SCAN+rVV10": {"top": {"ionisation_energy": 7.57, "electron_affinity": 3.63}, "bottom": {"ionisation_energy": 7.51, "electron_affinity": 3.56}, "gap": 3.95}, "one-shot HSE06": {"top": {"ionisation_energy": 8.41, "electron_affinity": 3.18}, "bottom": {"ionisation_energy": 8.35, "electron_affinity": 3.12}, "gap": 5.23}}, "r²SCAN+rVV10_sites": [{"what": "Zn", "depth_under_the_top_layer_A": 0.11, "coordination": 3.4, "bond_A": 1.927, "bader_charge_e": 1.27}, {"what": "O vacancy", "depth_under_the_top_layer_A": -1.15, "distances_to_those_before_A": [2.73]}]}, "in the second layer": {"search": "PET-MAD relaxed 613 starts, of which 266 left the phase, and r²SCAN+rVV10 relaxed 7. Of PET-MAD's starts, 11 came from the forms that like dopants or hosts take. The others ended +0.00 (out of the phase), +0.13, +0.17 (out of the phase), +0.17 (out of the phase), +0.38 and +0.52 eV from this one.", "r²SCAN+rVV10_change_in_the_bonds_far_from_them_A": 0.09, "that_change_in_each_layer_from_the_top_A": [0.6, 0.59, 0.21, 0.1, 0.08, 0.05], "solution_energy_eV_per_Zn": {"r²SCAN+rVV10": 1.086, "r²SCAN": 1.037, "PBEsol": 0.81, "LDA": 0.783, "one-shot HSE06": 0.854, "methods_agree_on_the_sign": "yes"}, "change_from_the_undoped_film_in_the_top's_vacuum_over_the_bottom's_eV": {"r²SCAN+rVV10": 0.19, "r²SCAN": 0.19, "PBEsol": 0.17, "LDA": 0.17}, "the_film's_own_edges_eV": {"r²SCAN+rVV10": {"top": {"ionisation_energy": 7.79, "electron_affinity": 3.79}, "bottom": {"ionisation_energy": 7.59, "electron_affinity": 3.59}, "gap": 4.0}, "one-shot HSE06": {"top": {"ionisation_energy": 8.56, "electron_affinity": 3.34}, "bottom": {"ionisation_energy": 8.36, "electron_affinity": 3.14}, "gap": 5.22}}, "r²SCAN+rVV10_sites": [{"what": "Zn", "depth_under_the_top_layer_A": 2.9, "coordination": 4.4, "bond_A": 1.989, "bader_charge_e": 1.33}, {"what": "O vacancy", "depth_under_the_top_layer_A": 1.48, "distances_to_those_before_A": [2.19]}]}, "in the middle": {"search": "PET-MAD relaxed 611 starts, of which 470 left the phase, and r²SCAN+rVV10 relaxed 2. Of PET-MAD's starts, 9 came from the forms that like dopants or hosts take. The others ended -0.52 (out of the phase) eV from this one.", "r²SCAN+rVV10_change_in_the_bonds_far_from_them_A": 0.09, "that_change_in_each_layer_from_the_top_A": [0.01, 0.03, 0.07, 0.38, 0.39, 0.31], "solution_energy_eV_per_Zn": {"r²SCAN+rVV10": 1.754, "r²SCAN": 1.669, "PBEsol": 1.546, "LDA": 1.659, "one-shot HSE06": 1.612, "methods_agree_on_the_sign": "yes"}, "change_from_the_undoped_film_in_the_top's_vacuum_over_the_bottom's_eV": {"r²SCAN+rVV10": 0.17, "r²SCAN": 0.17, "PBEsol": 0.15, "LDA": 0.15}, "the_film's_own_edges_eV": {"r²SCAN+rVV10": {"top": {"ionisation_energy": 7.58, "electron_affinity": 3.73}, "bottom": {"ionisation_energy": 7.41, "electron_affinity": 3.55}, "gap": 3.85}, "one-shot HSE06": {"top": {"ionisation_energy": 8.35, "electron_affinity": 3.29}, "bottom": {"ionisation_energy": 8.17, "electron_affinity": 3.11}, "gap": 5.06}}, "r²SCAN+rVV10_sites": [{"what": "Zn", "depth_under_the_top_layer_A": 7.97, "coordination": 4.1, "bond_A": 1.995, "bader_charge_e": 1.36}, {"what": "O vacancy", "depth_under_the_top_layer_A": 9.07, "distances_to_those_before_A": [2.43]}]}}, "r²SCAN+rVV10_structure_with_the_dopants_in_the_top_layer": {"cell_A": [[5.062, 0.0, 0.0], [0.0, 10.169, 0.0], [0.0, 0.0, 29.3]], "fractional_positions": {"O": "0.4471 0.4754 0.7616; 0.0406 0.7460 0.7606; 0.9061 0.2394 0.7562; 0.9305 0.5168 0.7023; 0.1145 0.9845 0.6997; 0.5265 0.7355 0.6966; 0.4524 0.2373 0.6833; 0.4525 0.4935 0.6713; 0.6047 0.9773 0.6712; 0.0183 0.7530 0.6663; 0.9431 0.2801 0.6631; 0.0770 0.0454 0.6116; 0.0394 0.5312 0.6088; 0.5382 0.7490 0.6013; 0.5203 0.2489 0.5925; 0.5313 0.9980 0.5838; 0.5202 0.4980 0.5838; 0.0619 0.7958 0.5750; 0.0373 0.2828 0.5713; 0.9351 0.0395 0.5200; 0.9432 0.5427 0.5197; 0.4708 0.7450 0.5079; 0.4613 0.2463 0.5044; 0.4656 0.9952 0.4943; 0.4705 0.4954 0.4931; 0.9446 0.7895 0.4827; 0.9377 0.2908 0.4805; 0.0524 0.0385 0.4290; 0.0505 0.5383 0.4285; 0.5260 0.7456 0.4172; 0.5280 0.2451 0.4155; 0.5244 0.9947 0.4025; 0.5225 0.4948 0.4015; 0.0494 0.7860 0.3918; 0.0516 0.2860 0.3905; 0.9544 0.0288 0.3370; 0.9558 0.5282 0.3366; 0.4784 0.7442 0.3282; 0.4762 0.2441 0.3273; 0.4783 0.9932 0.3080; 0.4799 0.4929 0.3071; 0.9612 0.7717 0.3012; 0.9583 0.2723 0.3001; 0.9979 0.0042 0.2442; 0.9993 0.5054 0.2438; 0.4910 0.7420 0.2391; 0.4889 0.2405 0.2384", "Zr": "0.2531 0.6081 0.7271; 0.6931 0.3641 0.7234; 0.8414 0.8541 0.7174; 0.7304 0.6123 0.6419; 0.2893 0.8881 0.6377; 0.7364 0.1294 0.6349; 0.2519 0.3653 0.6292; 0.2542 0.6261 0.5527; 0.2607 0.1177 0.5485; 0.7392 0.8667 0.5424; 0.7284 0.3728 0.5391; 0.7355 0.6205 0.4602; 0.7322 0.1197 0.4596; 0.2614 0.8690 0.4506; 0.2618 0.3691 0.4495; 0.2553 0.6205 0.3686; 0.2580 0.1201 0.3685; 0.7365 0.8689 0.3601; 0.7353 0.3685 0.3594; 0.7405 0.6226 0.2756; 0.7383 0.1226 0.2754; 0.2529 0.8674 0.2709; 0.2531 0.3672 0.2703", "Zn": "0.1578 0.1648 0.7175"}}, "notes_on_the_results": {"doubts": ["PET-MAD hasn't shown that the film with the dopants in the second layer returns to its phase with the host's own atoms put back, so its values may include a lasting rearrangement of the host.", "The film with the dopants in the middle is only metastable. Another, in which the bonds far from them change by 0.37 Å, lies 0.52 eV a cell lower in r²SCAN+rVV10. No barrier towards the lower film was calculated, so this one may only rest on a shoulder on the way there.", "With the dopants in the middle, the bonds of a face's layer change by 0.31 Å, though the film passes our mark, so the values that count from it include that rearrangement.", "The undoped film may have such a lower form too, whether or not its own record has found one, so this doesn't show that the dopants cause it."]}, "run_times": ["a crystal's r²SCAN+rVV10 relaxation in VASP, with steps from PET-MAD, 2 runs (12 atoms): 274 to 1,361 s each on 16 vCPUs (AMD EPYC).", "a search of the faces with the learned potential PET-MAD, 4 runs (36 to 72 atoms): 157 to 364 s each on 16 vCPUs (AMD EPYC, Intel Xeon).", "a film's r²SCAN+rVV10 relaxation in VASP, with steps from PET-MAD, 18 runs (36 to 72 atoms): 689 to 2,557 s each on 16 vCPUs (AMD EPYC, Intel Xeon).", "a search of the dopants' sites with the learned potential PET-MAD, 12 runs (71 atoms): 177 to 708 s each on 32 vCPUs (AMD EPYC, Intel Xeon).", "a search of the dopants' sites with the learned potential PET-MAD, 5 runs (71 atoms): 35 to 131 s each on 8 vCPUs (AMD EPYC, Intel Xeon).", "a film's single points in VASP, in r²SCAN+rVV10, r²SCAN, PBEsol and the LDA, with Bader's charges by critic2, 4 runs (71 to 72 atoms): 1,442 to 1,940 s each on 16 vCPUs (AMD EPYC).", "a film's one-shot HSE06 single point in VASP, after one in r²SCAN+rVV10, 4 runs (71 to 72 atoms): 1,210 to 1,255 s each on 16 vCPUs (AMD EPYC).", "a crystal's single points in VASP, in r²SCAN+rVV10, r²SCAN, PBEsol and the LDA, with Bader's charges by critic2, 2 runs (4 to 24 atoms): 147 to 497 s each on 8 vCPUs (AMD EPYC).", "a crystal's one-shot HSE06 single point in VASP, after one in r²SCAN+rVV10 (24 atoms): 267 s on 16 vCPUs (AMD EPYC).", "a crystal's r²SCAN+rVV10 relaxation in VASP, with steps from PET-MAD (4 atoms): 177 s on 8 vCPUs (AMD EPYC).", "a crystal's one-shot HSE06 single point in VASP, after one in r²SCAN+rVV10, 2 runs (4 to 12 atoms): 64 to 197 s each on 8 vCPUs (AMD EPYC).", "a crystal's single points in VASP, in r²SCAN+rVV10, r²SCAN, PBEsol and the LDA, with Bader's charges by critic2 (12 atoms): 179 s on 16 vCPUs (AMD EPYC)."]}